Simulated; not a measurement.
{"formula": "CaMg9Ga3", "space_group": "C2/m", "property": "Bader charges", "method": {"name": "r²SCAN, with Bader's analysis of the density", "program": "our DFT code", "known_error": "In our tests on over 100 crystals, our DFT code's and VASP's mean charges of an element differed by 0.01 e in the median, and by about 0.3 e at most, in perchlorates, where our DFT code's match a calculation with all the electrons."}, "notes": ["Sites are numbered by element in the order of the structure's list, and are given only where an element's atoms differ by 0.05 e or more.", "A Bader charge is not an oxidation state: in a salt it's usually smaller, and in an alloy it also counts how the atoms share the space.", "Our own script averages the atoms' charges, and gives any maximum of the density on a bond between two like atoms of a non-metal or metalloid to those atoms.", "Electrons between the atoms, as in an electride, count as an atom's unless the density has a maximum there."], "structure": {"cell": {"a": 5.679, "b": 14.098, "c": 7.533, "beta": 110.98}, "sites": [["Ca", "2a", 0, 0, 0], ["Mg", "2c", 0, 0, 0.5], ["Mg", "8j", 0.1003, 0.3905, 0.2119], ["Mg", "8j", 0.1686, 0.1782, 0.3448], ["Ga", "2d", 0, 0.5, 0.5], ["Ga", "4e", 0.25, 0.25, 0]], "relaxed_in": "r²SCAN", "starting_structure": "a calculated one from the Alexandria database"}, "values": {"mean_charges_e": {"Ca": 1.3, "Mg": 1.0, "Ga": -3.22}, "charges_of_unlike_sites_e": {"Mg1": 0.64, "Mg2": 1.04, "Mg3": 1.05, "Ga1": -4.66, "Ga2": -2.5}, "mean_basin_volumes_Å3": {"Ca": 17.0, "Mg": 12.4, "Ga": 48.7}, "electrons_outside_the_atoms_per_formula_unit": 0.66}, "ground_state": {"method": "r²SCAN", "program": "our DFT code", "energy_above_hull_meV_per_atom": 44, "magnetic_order": "none"}, "notes_on_the_results": {"notes": ["The density has maxima away from the nuclei, whose 0.66 electrons per formula unit belong to no atom.", "The basins leave out 2% of the cell, where the density is under 0.001 electrons per bohr³ or belongs to no atom."]}, "run_times": {"this_property": ["Our DFT code, r²SCAN single point with Bader charges (13 atoms, 375 k-points): 24 s on 16 vCPUs (AMD EPYC)."]}}